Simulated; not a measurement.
{"title": "CH₂* → CH* + H*, bridging neighbouring atoms of two dimers in one row (Si and Si) on Si(001)-2×1", "sort": "decomposition of an adsorbed fragment", "process": "epitaxy on Si from the vapour, or its doping, pretreatment or contamination", "equation": "CH₂* → CH* + H*", "surface": "Si(001)-2×1: rows of dimers, eight to a cell. It is clean but for the reacting site. The site is neighbouring atoms of two dimers in one row (Si and Si), which the group bridges. In the equation, * marks a group on the surface.", "series": [{"series": "decomposition of an adsorbed fragment, as the reaction changes (crystal: Si; face: (001)-2×1; cover of the other sites: none; bridging neighbouring atoms of two dimers in one row (Si and Si))", "what_changes": "the reaction", "here": "CH₂* → CH* + H*"}, {"series": "decomposition of an adsorbed fragment, as the site changes (reaction: CH₂* → CH* + H*; crystal: Si; face: (001)-2×1; cover of the other sites: none)", "what_changes": "the site", "here": "bridging neighbouring atoms of two dimers in one row (Si and Si)"}, {"series": "decomposition of an adsorbed fragment, as the crystal changes (reaction: CH₂* → CH* + H*; face: (001)-2×1; cover of the other sites: none; site: neighbouring atoms of two dimers in one row, bridged)", "what_changes": "the crystal", "here": "Si, bridging neighbouring atoms of two dimers in one row (Si and Si)"}, {"series": "decomposition of an adsorbed fragment, as the crystal changes (reaction: CH₂* → CH* + H*; face: (001)-2×1; cover of the other sites: none; strain: that of growth on Si; bridging neighbouring atoms of two dimers in one row (Si and Si))", "what_changes": "the crystal", "here": "Si"}, {"series": "decomposition of an adsorbed fragment, as the top layers change (reaction: CH₂* → CH* + H*; crystal: Si; face: (001)-2×1; cover of the other sites: none; site: neighbouring atoms of two dimers in one row, bridged)", "what_changes": "the top layers", "here": "the crystal's own, bridging neighbouring atoms of two dimers in one row (Si and Si)"}], "method": {"slab": "The slab has 7 atomic layers, and was built at the bulk's r²SCAN+rVV10 lattice constants. Its lowest two layers are held, as is the underside's ending of H. The top's reconstruction and cover were chosen, and weren't tested against others. For this record DFT relaxed all but the 64 held atoms of the slab's 147 (Si₁₁₂CH₃₄), in a periodic cell of 15.37 by 15.37 Å at 90° (2.36 nm²) that is 25 Å high.", "dft": "Plane-wave PAW DFT in our DFT code, with a cutoff of 510 eV (around which the plane waves fade out), the single k-point (0.25, 0.25), Gaussian smearing of 0.02 eV and a dipole correction. Structures were converged on r²SCAN+rVV10's own forces, to 0.03 eV/Å unless a doubt says otherwise, by our optimiser, in which a learned potential only chooses the next point. Each energy is then a single point with a search for lower electronic states, magnetic ones included. The values in HSE06-D3(BJ), rev-vdW-DF2 and RPBE are such single points on r²SCAN+rVV10's structures, and not those methods' own minima or saddles. RPBE has no dispersion term, so can put a state that dispersion binds, as it does a large adsorbed molecule, far too high.", "search": "Paths were searched with the potential PET-MAD (PET-MAD-S 1.6, learned from r²SCAN without spin), with D3(BJ) added. From 4 choices of reacting atoms it relaxed 98 poses with the bonds half made, tried to climb from 4 of them to saddles, and drove the bonds from 10 other starts, and found 14 paths, repeats included. The choices were of these sorts: the group's H moves to a surface Si atom that is bonded to its site; the group's H moves to a surface Si atom that is three or more bonds from its site. 3 of the lowest paths were then tried in DFT. The record gives one that runs downhill from the gas if there is one, and otherwise the lowest, preferring those without side reactions. Each saddle has a negative curvature in DFT, and was followed down on both sides. A lower path, or another reaction altogether, may exist.", "zero_point_terms": "They are harmonic, from the vibrations of 8 atoms at and around the reacting bonds, with all the others held. Each is for r²SCAN+rVV10's own states, and needn't suit a method whose value is between others.", "warnings": "The optimiser's points go through the program's interface for dynamics, which can warn of a trajectory's energy whenever the search jumps to an unrelated structure. A real change of electronic state at a given structure shows against its single point, and is then listed as a doubt."}, "known_errors": ["This sort of step missed our check against measurements. Against a barrier that we estimated from the measured lifetime of SiH₃ on Si(001) and an assumed prefactor, with zero-point terms added and the lowest of our mechanisms, r²SCAN+rVV10 was 0.34 eV too low (36% of its size). On the same structures the error was 0.34 eV (37%) in HSE06-D3(BJ), 0.53 eV (56%) in rev-vdW-DF2, 0.40 eV (43%) in RPBE.", "In 94 random steps of this kind, a second search with two to four times the tries found a path more than 0.1 eV lower, or one with no barrier, in 6, where barriers averaged 1.0 eV. Six slower ones hadn't ended, and neither search can find a mechanism that wasn't among its routes.", "On our structures, mostly of non-metals, VASP's single points repeated 133 of r²SCAN+rVV10's barriers to 0.008 eV on average (1% of their mean size), and 159 reaction energies to 0.012 eV (1%). A finer k-mesh moved such values by under 0.01 eV on average (under 1%), and by 0.17 eV at most.", "Energies are electronic ones, extrapolated to no smearing, with no zero-point, thermal or entropy terms and no spin–orbit coupling. They hold for this slab and coverage, and the slab's size wasn't varied for this case."], "doubts": ["Some of these results are doubtful; see the notes after them."], "reacting_bonds": {"site_and_mechanism": "the group's H moves to a surface Si atom that is bonded to its site", "bonds_to_form": ["H147–Si12"], "bonds_to_break": ["C145–H147"]}, "outcome": "One saddle was found on the path.", "values": [{"quantity": "barrier", "definition": "The energy of the saddle less that of the surface before the step. The path itself starts 0.17 eV above the latter, and no barrier between those two was calculated.", "eV": {"r²SCAN+rVV10": 2.07, "HSE06-D3(BJ)": 2.25, "rev-vdW-DF2": 1.76, "RPBE": 1.85}, "agreement": "The slab's 3 methods with dispersion span 0.49 eV, or 24% of r²SCAN+rVV10's value.", "zero_point_term_to_add_eV": {"r²SCAN+rVV10": -0.17}}, {"quantity": "reverse barrier", "definition": "The energy of the saddle less that of the path's end.", "eV": {"r²SCAN+rVV10": 1.22, "HSE06-D3(BJ)": 1.26, "rev-vdW-DF2": 1.11, "RPBE": 1.15}, "agreement": "The slab's 3 methods with dispersion span 0.15 eV, or 12% of r²SCAN+rVV10's value.", "zero_point_term_to_add_eV": {"r²SCAN+rVV10": -0.07}}, {"quantity": "reaction energy", "definition": "The energy of the path's end less that of the surface before the step. It's negative where the step releases energy. The product is the minimum in which this path ends, and may not be the lowest.", "eV": {"r²SCAN+rVV10": 0.85, "HSE06-D3(BJ)": 0.99, "rev-vdW-DF2": 0.65, "RPBE": 0.7}, "agreement": "The slab's 3 methods with dispersion agree on the sign, and span 0.34 eV, or 40% of r²SCAN+rVV10's value. RPBE, without dispersion, has the same sign as r²SCAN+rVV10.", "zero_point_term_to_add_eV": {"r²SCAN+rVV10": -0.1}}, {"quantity": "reaction energy to the lowest product found", "definition": "The same equation's energy, to the lowest product found, which DFT relaxed from a like state that this or another case had reached on the same face. This case's series take this value. In it Si12 is bonded to H147, Si24, Si28 and Si11; Si27 is bonded to C145, Si43, Si42, Si11 and Si15; C145 is bonded to H146, Si15, Si11 and Si27; H147 is bonded to Si12.", "eV": {"r²SCAN+rVV10": -0.36, "HSE06-D3(BJ)": -0.3, "rev-vdW-DF2": -0.47, "RPBE": -0.35}, "agreement": "The slab's 3 methods with dispersion agree on the sign, and span 0.17 eV, or 47% of r²SCAN+rVV10's value. RPBE, without dispersion, has the same sign as r²SCAN+rVV10."}], "rate_constants": {"about": "log₁₀ of rates in s⁻¹ over one saddle at one site, by harmonic transition-state theory. Each takes its method's energies, and r²SCAN+rVV10's quantum vibrations of the atoms that the zero-point terms cover, with those under 50 cm⁻¹ raised to that. The spread is that of the methods with dispersion. It isn't the whole error, since tunnelling, other paths, anharmonic motion and the other atoms' entropy are left out. None is given where a barrier is too low for the theory, or from a molecule that the method binds by under 3kT. They haven't been checked against measurements, and aren't rates of growth or etching.", "tables": [{"of": "From the surface before the step over the saddle.", "rates": [{"celsius": 400, "log10_per_second": {"r²SCAN+rVV10": -1.2, "HSE06-D3(BJ)": -2.6, "rev-vdW-DF2": 1.1, "RPBE": 0.4}, "spread_in_decades": 3.7}, {"celsius": 600, "log10_per_second": {"r²SCAN+rVV10": 2.1, "HSE06-D3(BJ)": 1.1, "rev-vdW-DF2": 3.9, "RPBE": 3.4}, "spread_in_decades": 2.8}, {"celsius": 800, "log10_per_second": {"r²SCAN+rVV10": 4.2, "HSE06-D3(BJ)": 3.4, "rev-vdW-DF2": 5.7, "RPBE": 5.3}, "spread_in_decades": 2.3}, {"celsius": 1000, "log10_per_second": {"r²SCAN+rVV10": 5.7, "HSE06-D3(BJ)": 5.0, "rev-vdW-DF2": 6.9, "RPBE": 6.6}, "spread_in_decades": 1.9}]}, {"of": "Backwards from the path's end over the saddle.", "rates": [{"celsius": 400, "log10_per_second": {"r²SCAN+rVV10": 4.3, "HSE06-D3(BJ)": 4.0, "rev-vdW-DF2": 5.1, "RPBE": 4.8}, "spread_in_decades": 1.1}, {"celsius": 600, "log10_per_second": {"r²SCAN+rVV10": 6.3, "HSE06-D3(BJ)": 6.1, "rev-vdW-DF2": 6.9, "RPBE": 6.7}, "spread_in_decades": 0.8}, {"celsius": 800, "log10_per_second": {"r²SCAN+rVV10": 7.6, "HSE06-D3(BJ)": 7.4, "rev-vdW-DF2": 8.1, "RPBE": 7.9}, "spread_in_decades": 0.7}, {"celsius": 1000, "log10_per_second": {"r²SCAN+rVV10": 8.5, "HSE06-D3(BJ)": 8.3, "rev-vdW-DF2": 8.9, "RPBE": 8.7}, "spread_in_decades": 0.6}]}]}, "notes": ["HSE06-D3(BJ)'s values are less sure, since the program warned of the surface before the step, the saddle and the path's end (dispersion reference change)."], "states": {"about": "All of these are r²SCAN+rVV10's, unless a key names another method. An atom's number is its place in the cell, and a bonded neighbour is any atom within about 1.3 times the sum of the covalent radii, which at a saddle can be a mere contact. Energies count from the surface before the step, with any arriving gas far away. An imaginary wavenumber is from DFT's curvature along a direction that the optimiser's model gave, so its size is a lower limit. Stiff vibrations are the harmonic ones above 1300 cm⁻¹, of the atoms around the reacting bonds alone. Bader's charges are left out where their basins were doubtful, and on a slab with covalent bonds between like atoms, where their signs can mislead. Löwdin's are on another scale, and are too positive by the electrons that their orbitals miss, as their mean shows. Atoms' moments are Hirshfeld's. A slab's gap and edges are those of the whole thin slab at its k-points, surface states and underside included, so they aren't the material's own. Those points omit Γ, so they can overstate even the slab's gap, and serve only to compare states. The dipole is the whole cell's, and is positive where its positive end is on top.", "in_order": [{"state": "the surface before the step", "is": "a minimum", "energy_eV": 0.0, "lengths_Å": {"H147–Si12": 3.71, "C145–H147": 1.09}, "stiff_vibrations_per_cm": [1377, 3007, 3086], "bonded_neighbours_Å": {"Si12": "Si28 2.33, Si24 2.34, Si11 2.39", "C145": "H147 1.09, H146 1.10, Si15 1.98, Si11 1.99", "H147": "C145 1.09"}, "loewdin_charges_e": {"Si12": 0.03, "C145": -0.72, "H147": 0.21, "mean of all atoms": 0.04}, "moments_muB": {"cell": 0.0, "Si16": -0.56, "Si12": 0.55}, "gap_eV": {"r²SCAN+rVV10": 0.5, "HSE06-D3(BJ)": 0.85}, "band_edges_from_the_vacuum_eV": {"r²SCAN+rVV10": {"highest_filled": -5.04, "lowest_empty": -4.54}, "HSE06-D3(BJ)": {"highest_filled": -5.18, "lowest_empty": -4.33}}, "dipole_e_Å": -0.06}, {"state": "the path's start", "is": "a minimum", "energy_eV": 0.17, "lengths_Å": {"H147–Si12": 3.58, "C145–H147": 1.09}}, {"state": "the saddle", "is": "a saddle", "energy_eV": 2.07, "lengths_Å": {"H147–Si12": 1.66, "C145–H147": 1.7}, "angles_deg": {"C145–H147–Si12": 115}, "imaginary_wavenumber_per_cm": 1214, "stiff_vibrations_per_cm": [1485, 3107], "bonded_neighbours_Å": {"Si12": "H147 1.66, Si11 2.33, Si28 2.36, Si24 2.42", "C145": "H146 1.09, Si15 1.91, Si11 1.95", "H147": "Si12 1.66"}, "loewdin_charges_e": {"Si12": 0.02, "C145": -0.69, "H147": 0.05, "mean of all atoms": 0.04}, "gap_eV": {"r²SCAN+rVV10": 0.43, "HSE06-D3(BJ)": 0.76}, "dipole_e_Å": -0.12}, {"state": "the path's end", "is": "a minimum", "energy_eV": 0.85, "lengths_Å": {"H147–Si12": 1.49, "C145–H147": 3.56}, "stiff_vibrations_per_cm": [2159, 3126], "bonded_neighbours_Å": {"Si12": "H147 1.49, Si28 2.35, Si24 2.36, Si11 2.40", "C145": "H146 1.09, Si15 1.84, Si11 1.86", "H147": "Si12 1.49"}, "loewdin_charges_e": {"Si12": 0.16, "C145": -0.78, "H147": -0.04, "mean of all atoms": 0.04}, "gap_eV": {"r²SCAN+rVV10": 0.38, "HSE06-D3(BJ)": 0.72}, "dipole_e_Å": -0.18}]}, "structures": {"about": "Positions in Å of the reacting groups and the atoms that hold them, with the vacuum along +z. The slab is periodic in its plane, so two bonded atoms may be printed a cell apart. The minima and saddles are r²SCAN+rVV10's.", "the path's start": "Si11 8.54 8.12 14.97; Si12 10.93 7.82 15.27; Si15 8.38 11.08 14.93; Si24 11.42 5.96 13.86; Si28 11.49 9.49 13.68; C145 8.02 9.63 16.20; H146 6.93 9.60 16.37; H147 8.51 9.66 17.18", "the saddle": "Si11 8.40 8.03 14.91; Si12 10.72 7.87 15.03; Si15 8.49 11.00 15.07; Si24 11.48 5.88 13.89; Si28 11.45 9.59 13.59; C145 8.69 9.47 16.19; H146 8.61 9.44 17.28; H147 10.27 8.86 16.29", "the path's end": "Si11 8.42 8.18 15.04; Si12 10.79 7.81 14.97; Si15 8.37 11.04 15.01; Si24 11.44 5.86 13.82; Si28 11.47 9.61 13.62; C145 8.30 9.64 16.19; H146 8.54 9.66 17.25; H147 11.40 7.90 16.33"}, "notes_on_the_results": {"doubts": ["A further relaxation, which began with an unpaired electron on each lone dangling bond, lowered the surface before the step by 0.17 eV in r²SCAN+rVV10, and the values use that form. The way to it wasn't calculated, and any other state with two such bonds may be too high by about as much.", "The program warned of the lowest product in HSE06-D3(BJ) (dispersion reference change)."]}, "run_times": ["relaxations with the learned potential PET-MAD and D3(BJ) (147 atoms): 64 s on 8 vCPUs (AMD EPYC).", "r²SCAN+rVV10 relaxation in our DFT code, with the learned potential PET-MAD choosing the steps, 13 runs (147 to 150 atoms): 66 to 1,182 s each on 16 vCPUs (AMD EPYC, AMD EPYC 9755, Intel Xeon).", "r²SCAN+rVV10 single point in our DFT code, with a search for lower electronic states, 12 runs (147 atoms): 147 to 594 s each on 16 vCPUs (AMD EPYC, AMD EPYC 9755, Intel Xeon, Intel Xeon 6975P-C).", "search for the step's paths with the learned potential PET-MAD and D3(BJ) (147 atoms): 644 s on 16 vCPUs (Intel Xeon).", "r²SCAN+rVV10 search for saddles and their ends in our DFT code, with the learned potential PET-MAD choosing the steps (147 atoms): 817 s on 16 vCPUs (AMD EPYC).", "rev-vdW-DF2 single point in our DFT code, with a search for lower electronic states, 2 runs (147 atoms): 197 to 222 s each on 16 vCPUs (AMD EPYC 9755, Intel Xeon).", "RPBE single point in our DFT code, with a search for lower electronic states, 2 runs (147 atoms): 108 to 256 s each on 16 vCPUs (AMD EPYC, AMD EPYC 9755).", "HSE06-D3(BJ) single point in our DFT code, with a search for lower electronic states (147 atoms): 24 s on one H100.", "HSE06-D3(BJ) single point in our DFT code, with a search for lower electronic states (147 atoms): 557 s on 16 vCPUs (AMD EPYC).", "rev-vdW-DF2 single points on 2 structures in our DFT code, with a search for lower electronic states (147 atoms): 244 s on 16 vCPUs (Intel Xeon).", "RPBE single points on 2 structures in our DFT code, with a search for lower electronic states (147 atoms): 644 s on 16 vCPUs (Intel Xeon).", "HSE06-D3(BJ) single points on 2 structures in our DFT code, with a search for lower electronic states (147 atoms): 1,640 s on 16 vCPUs (AMD EPYC).", "r²SCAN+rVV10 force constants by finite differences in our DFT code, 3 runs (147 atoms): 556 to 2,179 s each on 16 vCPUs (AMD EPYC).", "search for the lowest product with the learned potential PET-MAD and D3(BJ) (147 atoms): 354 s on 16 vCPUs (Intel Xeon)."]}